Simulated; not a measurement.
{"formula": "Eu3InP3", "space_group": "Pnma", "property": "band gap", "method": {"name": "HSE06, without phonons or spin–orbit coupling", "program": "our DFT code", "known_error": "In our tests on three rock-salt chalcogenides of divalent europium, HSE06's gap was 1 to 1.5 eV narrower than the measured one, and we have no test on its other compounds."}, "notes": ["With divalent europium this gap depends on the code: VASP's is usually about 0.3 eV narrower than our DFT code's.", "HSE06 with spin–orbit coupling isn't set up here for magnets.", "Spin–orbit coupling, which is left out, may change this gap.", "The remaining notes are on the crystal's structure and ground state.", "r²SCAN can make the volume of a compound of divalent Eu 5% too small."], "caution": "The crystal's structure or ground state is in some doubt; see the notes after the results.", "values": {"band_gap_eV": 0.17, "gap_type": "direct", "valence_top_at": "Γ", "conduction_bottom_at": "Γ", "least_direct_gap_eV": 0.17, "band_gap_with_spin_orbit_eV": null}, "measured": ["Measured: band gap 0.5 eV (approximate, from Eg/2kT fit over 130-300 K, resistivity vs temperature).", "Measured: band gap 0.5 eV (approximate, from ln rho = Eg/2kT fit over 130-300 K, resistivity vs temperature)."], "structure": {"cell": {"a": 12.54, "b": 4.23, "c": 13.331}, "sites": [["Eu", "4c", 0.0743, 0.25, 0.1078], ["Eu", "4c", 0.2748, 0.25, 0.2969], ["Eu", "4c", 0.3562, 0.25, 0.0053], ["In", "4c", 0.0493, 0.25, 0.6989], ["P", "4c", 0.052, 0.25, 0.3613], ["P", "4c", 0.0941, 0.25, 0.8884], ["P", "4c", 0.2461, 0.25, 0.6293]], "relaxed_in": "r²SCAN+rVV10", "starting_structure": "a measured one from the Crystallography Open Database"}, "ground_state": {"method": "r²SCAN+rVV10", "program": "our DFT code", "energy_above_hull_meV_per_atom": 20, "band_gap_eV": 0.0, "magnetic_order": "ferromagnetic"}, "notes_on_the_results": {"notes": ["Both edges belong to the majority spin.", "The remaining notes are on the crystal's structure and ground state.", "r²SCAN puts europium's filled 4f states too high, which often closes a gap, and then makes its magnetic order unreliable. In that functional the crystal's electrons nearly fill whole bands, so the real one may well be a semiconductor.", "r²SCAN+rVV10 can choose the wrong magnetic order in a metal."]}, "run_times": {"this_property": ["Our DFT code, HSE06 single point with band energies, 4 runs (28 atoms, 12 k-points, spin-polarised): from 98 s (bands at 4 k-points) to 2.3 min (bands at 9 k-points) on 32 vCPUs (AMD EPYC), summing to 7.7 min.", "Our DFT code, PBEsol+U single point, 2 runs (28 atoms, 4 k-points, spin-polarised): 13 to 21 s each on 4 vCPUs (AMD EPYC).", "Our DFT code, PBEsol+U search for the lowest filling of the orbitals (28 atoms, 4 k-points, spin-polarised, light settings): 68 s on 4 vCPUs (AMD EPYC).", "Together these used 4.2 vCPU-hours."]}}